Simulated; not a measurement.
{"formula": "Sc5BS4", "space_group": "I4/m", "property": "orbital make-up of the electronic states", "method": {"name": "r²SCAN, with Löwdin's projections of the states", "program": "our DFT code", "known_error": "In our tests on 61 crystals, our DFT code and VASP agreed within 0.05 eV on a centre and 1 point on a share nine times in ten, but another choice of orbitals often changes a share by 10 to 60% of itself, and typically moves a centre by 0.1 eV, or by 0.3 for an early metal's d and 0.7 for a metal's p."}, "notes": ["Our DFT code projects the states on free atoms' orbitals, made orthogonal by Löwdin's method, and our own script averages over energy, so counts and shares are approximate.", "A shell's centre is the mean energy of the middle 80% of its filled states, over all its element's atoms, and its marks are the means around their 10% and 90% points. Its count includes its share of the bonds, so a formally empty shell has one too.", "Energies are from the Fermi level, and states are counted down to −17 eV. A shell may have gaps between its marks, so its centre is a mean and needn't be a level. Weight in a distant band can pull a mark far out, and the centre too.", "Densities of states are of both spins, and are converged to about 5%, except beside narrow peaks and in dips. Those at the Fermi level are averaged over about 0.1 eV, so beside a steep edge they take in its tail.", "The rest of the states lies in shells that aren't named, such as most elements' outer s, or in no orbital, as between the atoms. Most metals' empty p shells aren't projected on, so their neighbours' counts and shares take in part of that weight.", "The d shell of Sc is wide enough to take in part of the neighbours' states, so its weight in the filled states and at the Fermi level can be too high."], "values": {"filled_shells": {"Sc 3d": {"electrons_per_atom": 1.9, "centre_eV": -3.4, "lower_mark_eV": null, "upper_mark_eV": -0.5}, "B 2p": {"electrons_per_atom": 2.8, "centre_eV": -1.64, "lower_mark_eV": -3.2, "upper_mark_eV": -1.2}, "S 3p": {"electrons_per_atom": 4.8, "centre_eV": -5.26, "lower_mark_eV": -6.6, "upper_mark_eV": -4.1}}, "states_at_the_fermi_level_per_eV_per_atom": 0.31, "mean_states_per_eV_per_atom_in_ranges_from_the_fermi_level": {"−1.5 to 0 eV": 0.22, "−0.3 to 0 eV": 0.27, "0 to 0.3 eV": 0.39, "0 to 1.5 eV": 0.63}, "shares_at_the_fermi_level_percent": {"Sc 3d": 84, "S 3p": 6, "B 2p": 4, "the rest": 6}, "states_at_the_fermi_level_per_eV_per_atom_of_its_element": {"Sc 3d": 0.51, "B 2p": 0.11, "S 3p": 0.045}}, "structure": {"cell": {"a": 8.187, "c": 5.157}, "sites": [["Sc", "2a", 0, 0, 0], ["Sc", "8h", 0.2251, 0.4082, 0], ["B", "2b", 0, 0, 0.5], ["S", "8h", 0.0957, 0.6973, 0]], "relaxed_in": "r²SCAN", "starting_structure": "a calculated one from the Alexandria database"}, "ground_state": {"method": "r²SCAN", "program": "our DFT code", "energy_above_hull_meV_per_atom": 14, "magnetic_order": "none"}, "notes_on_the_results": {"notes": ["Part of Sc 3d lies far down, among the s bands, which pull its lower mark down to −8.9 eV, so that isn't given as a value.", "Within 1.5 eV of the Fermi level the density of states, per eV and atom and averaged over about 0.1 eV, is highest (1.07) at the upper end of that range. Within 1.5 eV of the Fermi level it is lowest (0.090) at −1.00 eV."]}, "run_times": {"this_property": ["Our DFT code, r²SCAN single point with density of states (10 atoms, 8×8×8 k-mesh, 15×15×15 k-mesh for the density of states): 26 s on 16 vCPUs (AMD EPYC)."]}}